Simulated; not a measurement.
{"reaction": "Ni(EtCp)2 + H2 → Ni(EtCp)H + EtCpH", "what": "Exchange of EtCp in bis(ethylcyclopentadienyl)nickel with H2, in the gas", "ligands": {"EtCp": "ethylcyclopentadienyl"}, "about": "Each species is calculated as one uncharged molecule in vacuum, in its lowest form found, whatever its form in a real solid, liquid or vapour. Molecules are chosen to fill series, and some have never been made.", "series": ["Exchange of EtCp in M(EtCp)2 with H2, in the gas", "Exchange of X in NiX2 with H2, in the gas", "Exchange of EtCp in Ni(EtCp)2 with a co-reactant, in the gas"], "method": {"program": "The DFT code, in Gaussian basis sets, with all electrons and scalar relativity (X2C).", "structures": "Shapes, conformers and spins were searched with the learned potential OrbMol-v2. The lowest few of each spin were then relaxed in PBE0-D3(BJ), which also gave the harmonic vibrations. That used x2c-TZVPPall on C and H, and the energies' basis on other atoms.", "energies": "Single points on those structures, each with a search for lower electronic states, in x2c-TZVPPall (quadruple zeta from K on) with added diffuse functions, and with no counterpoise correction. Open shells are unrestricted, and so is a singlet where that lowers it. Each species has the spin that is lowest in ωB97M-V, which is the main method. ωB97M(2) is a double hybrid. Its second-order term can fail badly for a partly filled d shell, above all in the first row.", "thermal_terms": "An ideal gas at 1 bar, of rigid rotors with PBE0-D3(BJ)'s unscaled harmonic vibrations. The entropy of modes under about 100 cm⁻¹ is damped by Grimme's formula. Only one conformer counts, so entropies and free energies of floppy molecules are rough. All the methods share these terms, and the spin–orbit shift.", "charges_and_bond_orders": "Intrinsic charges and spin populations come from the DFT code's own form of intrinsic atomic orbitals, and bond orders are Wiberg–Mayer indices in similar orbitals.", "spin_orbit_coupling": "Only degenerate radicals' first-order lowering is counted, from their PBE0 orbitals, or for a free atom from the DFT code's built-in PBE atom."}, "check_against_measurements": "This reaction counts as unchecked, as the check had too few cases like it. On 30 measured exchange enthalpies (nearly all the mean, per ligand, of replacing all of a centre's halides, methyls or hydrides with HF or water), ωB97M-V is off by a mean of 5 kJ/mol (11%), and passes the marks that were set beforehand.", "check_of_the_search": "Of 139 random reactions that were searched again, with 2.5 times the effort and other random starts, 0 of 263 species and 2 of 32 saddles came out over 4 kJ/mol lower. The largest fall in a barrier was 41 kJ/mol (13%). The reaction enthalpies moved by a mean of 0.1 kJ/mol (0.04%). That leaves out 1 whose repeat hadn't ended.", "products_less_reactants": {"enthalpy_at_298_K_kJ_per_mol": {"ωB97M-V": 151.5, "PBE0-D3(BJ)": 147.9, "r²SCAN-D4": 163.4, "ωB97M(2)": 188.2}, "agreement": "The 4 values agree on its sign. They span 40 kJ/mol, or 27% of ωB97M-V's.", "its_parts_kJ_per_mol": {"ωB97M-V electronic energy": 143.9, "spin–orbit shift": 0.0, "PBE0-D3(BJ) zero-point energy": 13.7, "heating to 298 K": -6.2}, "PBE0-D3(BJ)_entropy_at_298_K_J_per_mol_K": 78, "ωB97M-V_Gibbs_energy_at_1_bar_kJ_per_mol": {"298 K": 128, "500 K": 111, "700 K": 95}, "D3(BJ)_dispersion's_part_of_PBE0's_value_kJ_per_mol": 20.3}, "barrier": {"path": "One step, in the reactant's spin, in which one molecule of the co-reactant binds to the centre, and passes a hydrogen to the leaving ligand's donor atom. No other mechanism was searched, and one may be faster. Oxidative addition followed by reductive elimination, a common path on a centre with d electrons to spare, wasn't searched.", "search": "It's the lowest found in 40 tries with the learned potential OrbMol-v2, refined in PBE0-D3(BJ). Only the potential's own saddle, which lies close by, was followed downhill to both sides.", "check_against_measurements": "This kind of step is unchecked, as the check had no such case. A check on 9 measured activation energies (of β-hydride elimination from alkyls of B, Al and Ga, and of the decay of SiH4, Si2H6 and GeH4) missed its marks, as only 5 gave a saddle in PBE0. With ωB97M-V added for such saddles, 9 of the same cases give one, and ωB97M-V is off by a mean of 10 kJ/mol (6.3%), and most on Si2H6, whose saddle lies under its products. Its changes between like molecules are 83% off, and too few are clear for a verdict.", "from_the_separate_reactants_to_the_saddle_without_tunnelling": {"enthalpy_at_298_K_kJ_per_mol": {"ωB97M-V": 155.0, "PBE0-D3(BJ)": 133.8, "r²SCAN-D4": 134.2, "ωB97M(2)": 180.8}, "agreement": "The 4 values agree on its sign. They span 47 kJ/mol, or 30% of ωB97M-V's.", "its_parts_kJ_per_mol": {"ωB97M-V electronic energy": 155.9, "spin–orbit shift": 0.0, "PBE0-D3(BJ) zero-point energy": 6.1, "heating to 298 K": -7.0}, "PBE0-D3(BJ)_entropy_at_298_K_J_per_mol_K": -115, "ωB97M-V_Gibbs_energy_at_1_bar_kJ_per_mol": {"298 K": 189, "500 K": 214, "700 K": 239}, "D3(BJ)_dispersion's_part_of_PBE0's_value_kJ_per_mol": -6.0}, "saddle_in_PBE0-D3(BJ)": {"imaginary_wavenumber_cm⁻¹": 1029, "breaking": [{"bond": "H–H", "length_Å": 1.151, "order": 0.33}, {"bond": "Ni–C", "length_Å": 3.155, "order": 0.07}], "forming": [{"bond": "C–H", "length_Å": 1.306, "order": 0.48}, {"bond": "Ni–H", "length_Å": 1.621, "order": 0.42}], "moving_hydrogen's_intrinsic_charge_e": 0.19, "centre's_intrinsic_charge_e": 1.05, "atoms_Å": "Ni 0.000 0.000 0.000; C 1.177 2.908 -0.331; C 0.620 2.389 -1.561; C 1.361 2.292 -2.848; C 0.562 1.693 -3.991; C -0.614 1.850 -1.250; C -0.925 2.167 0.131; C 0.122 2.888 0.653; H 2.034 3.569 -0.293; H 2.269 1.700 -2.683; H 1.716 3.290 -3.127; H -0.334 2.282 -4.197; H 0.247 0.674 -3.760; H 1.157 1.657 -4.905; H -1.297 1.393 -1.952; H -1.863 1.956 0.624; H 0.209 3.242 1.670; C 0.413 -2.141 0.096; C -0.407 -1.891 -1.032; C -0.078 -2.163 -2.465; C 1.391 -1.981 -2.811; C -1.633 -1.360 -0.546; C -1.562 -1.279 0.863; C -0.291 -1.754 1.263; H 1.425 -2.513 0.070; H -0.383 -3.186 -2.711; H -0.691 -1.512 -3.095; H 2.019 -2.681 -2.257; H 1.727 -0.972 -2.564; H 1.566 -2.151 -3.874; H -2.470 -1.058 -1.158; H -2.328 -0.890 1.516; H 0.082 -1.800 2.274; H 1.497 0.579 0.227; H 1.561 1.707 0.008"}}, "rates": {"method": "Transition-state theory for this one path, with no tunnelling or recrossing, for a free precursor molecule in 100 Pa of the co-reactant. It's capped where the step or its reverse would outrun the collisions of hard spheres 5 Å across. Oxidative addition followed by reductive elimination, a common path on a centre with d electrons to spare, wasn't searched. It's the forward rate alone, in the high-pressure limit, so a small molecule at a reactor's pressure can be far slower, and a surface far faster. The rates aren't checked against measurements, and an error of 10 kJ/mol changes one 8-fold at 300 °C. The methods share their entropies, whose error can be tenfold too, and isn't in the spread.", "200 °C": {"log10_of_the_rate_per_s": {"ωB97M-V": -13.2, "PBE0-D3(BJ)": -10.9, "r²SCAN-D4": -10.9, "ωB97M(2)": -16.1}, "spread_across_methods_in_powers_of_ten": 5.2, "in_ωB97M-V": {"set_by": "the saddle", "ΔH_kJ_per_mol": 152, "log10_of_the_prefactor_of_exp(−ΔH/RT)_per_s": 3.6}}, "300 °C": {"log10_of_the_rate_per_s": {"ωB97M-V": -10.2, "PBE0-D3(BJ)": -8.3, "r²SCAN-D4": -8.3, "ωB97M(2)": -12.6}, "spread_across_methods_in_powers_of_ten": 4.3, "in_ωB97M-V": {"set_by": "the saddle", "ΔH_kJ_per_mol": 151, "log10_of_the_prefactor_of_exp(−ΔH/RT)_per_s": 3.6}}, "400 °C": {"log10_of_the_rate_per_s": {"ωB97M-V": -8.1, "PBE0-D3(BJ)": -6.5, "r²SCAN-D4": -6.5, "ωB97M(2)": -10.1}, "spread_across_methods_in_powers_of_ten": 3.6, "in_ωB97M-V": {"set_by": "the saddle", "ΔH_kJ_per_mol": 151, "log10_of_the_prefactor_of_exp(−ΔH/RT)_per_s": 3.6}}}, "species": [{"species": "Ni(EtCp)2", "name": "bis(ethylcyclopentadienyl)nickel", "formula": "C14H18Ni", "spin": "triplet", "⟨S²⟩_in_ωB97M-V": 2.011, "spins_tried": ["singlet", "triplet"], "electronic_energies_of_other_low_spins_over_this_one_kJ_per_mol": {"broken-symmetry singlet (a mixture of spins, with ⟨S²⟩ = 1.01 in ωB97M-V)": {"ωB97M-V": 42.2, "PBE0-D3(BJ)": 38.6, "r²SCAN-D4": 32.8, "ωB97M(2)": 23.2}}, "starts_relaxed": {"by the learned potential": 98, "by DFT, until clearly higher": 4}, "in_PBE0-D3(BJ)": {"bonds_to_the_centre": [{"ligand": "EtCp", "count": 2, "binds": "by 5 of its 5 possible donor atoms", "distances_Å": {"Ni–C": [2.176, 2.177, 2.18, 2.181, 2.189]}, "sum_of_those_bonds'_orders": 0.89, "ligand's_intrinsic_charge_e": -0.58}], "angles_degrees": {"EtCp–Ni–EtCp": [179]}, "centre's_charge_e": {"intrinsic": 1.15, "Bader": 0.84}, "centre's_intrinsic_spin_population": 1.31, "dipole_moment_D": 0.51, "highest_filled_level_eV": -5.02, "orbital_gap_eV": 4.19, "zero_point_energy_kJ_per_mol": 735.7, "entropy_at_298_K_J_per_mol_K": 525, "strongest_harmonic_infrared_bands_[cm⁻¹,km/mol]": [[786, 96], [801, 74], [3028, 60], [3052, 45], [3127, 114]], "atoms_Å": "Ni 0.000 0.000 0.000; C 0.146 1.900 1.051; C 1.438 1.544 0.581; C 2.647 1.324 1.432; C 3.689 0.407 0.813; C 1.361 1.480 -0.835; C 0.038 1.799 -1.231; C -0.714 2.060 -0.063; H -0.132 2.020 2.088; H 2.331 0.922 2.399; H 3.107 2.294 1.650; H 4.084 0.822 -0.116; H 3.262 -0.571 0.584; H 4.531 0.261 1.491; H 2.169 1.215 -1.499; H -0.333 1.815 -2.244; H -1.763 2.311 -0.025; C -1.613 -1.451 0.119; C -0.801 -1.593 1.275; C -1.258 -1.426 2.689; C -0.153 -1.067 3.667; C 0.497 -1.956 0.829; C 0.481 -2.044 -0.586; C -0.826 -1.732 -1.025; H -2.653 -1.164 0.119; H -2.041 -0.663 2.719; H -1.737 -2.356 3.016; H 0.339 -0.137 3.376; H 0.610 -1.846 3.711; H -0.550 -0.940 4.675; H 1.356 -2.124 1.460; H 1.324 -2.283 -1.215; H -1.159 -1.691 -2.051"}}, {"species": "H2", "name": "hydrogen", "formula": "H2", "smiles": "[H][H]", "spin": "singlet"}, {"species": "Ni(EtCp)H", "name": "(ethylcyclopentadienyl)hydridonickel", "formula": "C7H10Ni", "spin": "triplet", "⟨S²⟩_in_ωB97M-V": 2.01, "spins_tried": ["singlet", "triplet"], "electronic_energies_of_other_low_spins_over_this_one_kJ_per_mol": {"broken-symmetry singlet (a mixture of spins, with ⟨S²⟩ = 0.87 in ωB97M-V)": {"ωB97M-V": 39.3, "PBE0-D3(BJ)": 37.9, "r²SCAN-D4": 29.5, "ωB97M(2)": 12.5}}, "starts_relaxed": {"by the learned potential": 66, "by DFT, until clearly higher": 6}, "in_PBE0-D3(BJ)": {"bonds_to_the_centre": [{"ligand": "EtCp", "count": 1, "binds": "by 5 of its 5 possible donor atoms", "distances_Å": {"Ni–C": [2.139, 2.141, 2.155, 2.155, 2.189]}, "sum_of_those_bonds'_orders": 0.97, "ligand's_intrinsic_charge_e": -0.55}, {"ligand": "H", "count": 1, "distances_Å": {"Ni–H": 1.53}, "bond_order": 0.74, "relaxed_force_constant_N_per_m": 197, "ligand's_intrinsic_charge_e": -0.41}], "angles_degrees": {"EtCp–Ni–H": [146]}, "centre's_charge_e": {"intrinsic": 0.96, "Bader": 0.71}, "centre's_intrinsic_spin_population": 1.59, "dipole_moment_D": 1.75, "highest_filled_level_eV": -6.26, "orbital_gap_eV": 4.05, "zero_point_energy_kJ_per_mol": 383.5, "entropy_at_298_K_J_per_mol_K": 394, "strongest_harmonic_infrared_bands_[cm⁻¹,km/mol]": [[162, 64], [496, 60], [823, 92], [1875, 198], [3126, 30]], "atoms_Å": "Ni 0.000 0.000 0.000; C 0.493 0.741 1.963; C 1.604 -0.004 1.490; C 2.181 -1.218 2.140; C 2.755 -2.237 1.169; C 2.043 0.619 0.293; C 1.225 1.753 0.047; C 0.266 1.829 1.081; H -0.086 0.505 2.843; H 1.406 -1.686 2.752; H 2.963 -0.897 2.837; H 3.580 -1.817 0.590; H 1.989 -2.573 0.468; H 3.140 -3.106 1.704; H 2.854 0.282 -0.334; H 1.309 2.425 -0.793; H -0.514 2.569 1.171; H -0.475 -1.416 -0.331"}}, {"species": "EtCpH", "name": "1-ethylcyclopentadiene", "formula": "C7H10", "smiles": "CCC1=CC=CC1", "spin": "singlet"}], "run_times": ["search over shapes, conformers and spins, with the learned potential OrbMol-v2, 4 runs (2 to 33 atoms): 10 to 812 s each on 4 vCPUs (AMD EPYC).", "PBE0-D3(BJ) relaxations and vibrations, in the DFT code (33 atoms): 2,070 s on 16 vCPUs (AMD EPYC).", "single points in four functionals, with PBE0's charges and bond orders, in the DFT code, 3 runs (33 to 35 atoms): 392 to 752 s each on 16 vCPUs (AMD EPYC, Intel Xeon).", "PBE0-D3(BJ) relaxations and vibrations, in the DFT code (2 atoms): 3 s on 4 vCPUs (AMD EPYC).", "single points in four functionals, with PBE0's charges and bond orders, in the DFT code (2 atoms): 10 s on 4 vCPUs (AMD EPYC).", "PBE0-D3(BJ) relaxations and vibrations, in the DFT code, 2 runs (17 to 18 atoms): 26 to 970 s each on 8 vCPUs (AMD EPYC).", "single points in four functionals, with PBE0's charges and bond orders, in the DFT code, 3 runs (17 to 18 atoms): 40 to 378 s each on 8 vCPUs (AMD EPYC).", "search for the saddle point, with the learned potential OrbMol-v2 (35 atoms): 1,736 s on 4 vCPUs (AMD EPYC).", "PBE0-D3(BJ) saddle search and vibrations, in the DFT code (35 atoms): 626 s on 16 vCPUs (AMD EPYC)."]}